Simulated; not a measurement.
{"series": "Ions by the loss of Br from GeBrX2, in the gas", "what_changes": "the ligand X", "about": "These values are gathered from the members' own records, and the series may have further members that aren't given here. A pair of members is compared in the methods that have both. The methods disagree on it if two put it in opposite orders, each by more than any stated margin, and it's otherwise too close to tell if one is within that margin. Signs are counted likewise. A percentage is null where the mean size is within the margin. Agreement between methods doesn't show that they're right.", "quantities": [{"quantity": "the threshold at 0 K of dissociative attachment, with the electron on what is lost, in eV", "methods_and_checks": ["A threshold is the least energy that an electron has to bring for the parts at rest, with no barrier or resonance calculated, and a negative one means that the step gives out energy. Single points in PySCF, in a triple-zeta basis with diffuse functions (quadruple zeta for CCSD(T)), on ωB97X-D3(BJ) structures, with a shared spin–orbit shift and, unless the value is vertical, zero-point energy. A member may never have been made. Each ion has the lowest form that any start reached. Other isomers weren't searched for, and may lie lower. Thresholds of attachment aren't checked against measurements."], "members": [{"member": "e⁻ + GeH2Br → GeH2 + Br⁻ (X = H)", "ωB97M-V": -0.9, "PBE0-D3(BJ)": -0.66, "r²SCAN-D4": -0.59, "B2GP-PLYP-D3(BJ)": -0.75, "CCSD(T)": -0.87}, {"member": "e⁻ + GeMe2Br → GeMe2 + Br⁻ (X = Me)", "note": "GeMe2 keeps 1 imaginary mode, of up to 65i cm⁻¹, which pushing the atoms that way didn't remove.", "ωB97M-V": -0.78, "PBE0-D3(BJ)": -0.55, "r²SCAN-D4": -0.51, "B2GP-PLYP-D3(BJ)": -0.64, "CCSD(T)": -0.76}, {"member": "e⁻ + GeF2Br → GeF2 + Br⁻ (X = F)", "ωB97M-V": -2.29, "PBE0-D3(BJ)": -2.04, "r²SCAN-D4": -1.97, "B2GP-PLYP-D3(BJ)": -2.15, "CCSD(T)": -2.25}, {"member": "e⁻ + GeCl2Br → GeCl2 + Br⁻ (X = Cl)", "ωB97M-V": -1.97, "PBE0-D3(BJ)": -1.75, "r²SCAN-D4": -1.71, "B2GP-PLYP-D3(BJ)": -1.84, "CCSD(T)": -1.94}, {"member": "e⁻ + GeBrI2 → GeI2 + Br⁻ (X = I)", "ωB97M-V": -1.66, "PBE0-D3(BJ)": -1.48, "r²SCAN-D4": -1.46, "B2GP-PLYP-D3(BJ)": -1.56, "CCSD(T)": -1.66}], "agreement": {"margin": 0.05, "all methods": {"on_each_member's_sign": {"agree": 5, "disagree": 0}, "on_each_pair's_order": {"agree": 10, "disagree": 0}}, "PBE0-D3(BJ) against ωB97M-V": {"on_each_member's_sign": {"agree": 5, "disagree": 0}, "on_each_pair's_order": {"agree": 10, "disagree": 0}, "mean_difference": 0.224, "mean_absolute_difference_as_percent_of_the_mean_size": 14.7, "mean_absolute_difference_in_changes_between_members_as_percent_of_their_mean_size": 3.9}, "r²SCAN-D4 against ωB97M-V": {"on_each_member's_sign": {"agree": 5, "disagree": 0}, "on_each_pair's_order": {"agree": 10, "disagree": 0}, "mean_difference": 0.272, "mean_absolute_difference_as_percent_of_the_mean_size": 17.9, "mean_absolute_difference_in_changes_between_members_as_percent_of_their_mean_size": 7.1}, "B2GP-PLYP-D3(BJ) against ωB97M-V": {"on_each_member's_sign": {"agree": 5, "disagree": 0}, "on_each_pair's_order": {"agree": 10, "disagree": 0}, "mean_difference": 0.132, "mean_absolute_difference_as_percent_of_the_mean_size": 8.7, "mean_absolute_difference_in_changes_between_members_as_percent_of_their_mean_size": 2.7}, "CCSD(T) against ωB97M-V": {"on_each_member's_sign": {"agree": 5, "disagree": 0}, "on_each_pair's_order": {"agree": 10, "disagree": 0}, "mean_difference": 0.024, "mean_absolute_difference_as_percent_of_the_mean_size": 1.6, "mean_absolute_difference_in_changes_between_members_as_percent_of_their_mean_size": 2.2}}}, {"quantity": "the threshold at 0 K of dissociative ionisation, in eV", "methods_and_checks": ["A threshold is the least energy that an electron has to bring for the parts at rest, with no barrier or resonance calculated, and a negative one means that the step gives out energy. Single points in PySCF, in a triple-zeta basis with diffuse functions (quadruple zeta for CCSD(T)), on ωB97X-D3(BJ) structures, with a shared spin–orbit shift and, unless the value is vertical, zero-point energy. A member may never have been made. Each ion has the lowest form that any start reached. Other isomers weren't searched for, and may lie lower. The check that follows covers only the members that are marked as within it. On 16 measured thresholds of dissociative ionisation (of halomethanes, three hydrides and three carbonyls), ωB97M-V is off by a mean of 0.25 eV (2.1%), which passes the limit of 3% that was set beforehand, as do its trends."], "members": [{"member": "e⁻ + GeH2Br → GeH2⁺ (as loosely held pieces) + Br + 2 e⁻ (X = H)", "note": "GeH2⁺ has 2 stretched or broken Ge–H bonds (2.19 Å) and 1 new H–H contact at a bonding distance (0.77 Å). Without the long bonds, its pieces are Ge (Hirshfeld charge +0.82) and H2 (Hirshfeld charge +0.18). So this value isn't comparable with an intact ion's.", "ωB97M-V": 11.07, "PBE0-D3(BJ)": 11.41, "r²SCAN-D4": 11.64, "B2GP-PLYP-D3(BJ)": 11.23, "CCSD(T)": 11.27}, {"member": "e⁻ + GeMe2Br → GeMe2⁺ + Br + 2 e⁻ (X = Me)", "ωB97M-V": 10.29, "PBE0-D3(BJ)": 10.44, "r²SCAN-D4": 10.54, "B2GP-PLYP-D3(BJ)": 10.4, "CCSD(T)": 10.46}, {"member": "e⁻ + GeF2Br → GeF2⁺ + Br + 2 e⁻ (X = F)", "ωB97M-V": 12.48, "PBE0-D3(BJ)": 12.65, "r²SCAN-D4": 12.72, "B2GP-PLYP-D3(BJ)": 12.59, "CCSD(T)": 12.6}, {"member": "e⁻ + GeCl2Br → GeCl2⁺ + Br + 2 e⁻ (X = Cl)", "ωB97M-V": 11.39, "PBE0-D3(BJ)": 11.54, "r²SCAN-D4": 11.61, "B2GP-PLYP-D3(BJ)": 11.48, "CCSD(T)": 11.48}, {"member": "e⁻ + GeBrI2 → GeI2⁺ (rearranged) + Br + 2 e⁻ (X = I)", "note": "GeI2⁺ has 1 new I–I contact at a bonding distance (3.13 Å). So this value isn't comparable with an intact ion's.", "ωB97M-V": 10.48, "PBE0-D3(BJ)": 10.6, "r²SCAN-D4": 10.71, "B2GP-PLYP-D3(BJ)": 10.52, "CCSD(T)": 10.53}], "agreement": {"margin": 0.05, "all methods": {"on_each_member's_sign": {"agree": 5, "disagree": 0}, "on_each_pair's_order": {"agree": 9, "disagree": 0, "too_close_to_tell": 1}}, "PBE0-D3(BJ) against ωB97M-V": {"on_each_member's_sign": {"agree": 5, "disagree": 0}, "on_each_pair's_order": {"agree": 10, "disagree": 0}, "mean_difference": 0.186, "mean_absolute_difference_as_percent_of_the_mean_size": 1.7, "mean_absolute_difference_in_changes_between_members_as_percent_of_their_mean_size": 8.7}, "r²SCAN-D4 against ωB97M-V": {"on_each_member's_sign": {"agree": 5, "disagree": 0}, "on_each_pair's_order": {"agree": 9, "disagree": 0, "too_close_to_tell": 1}, "mean_difference": 0.302, "mean_absolute_difference_as_percent_of_the_mean_size": 2.7, "mean_absolute_difference_in_changes_between_members_as_percent_of_their_mean_size": 13.6}, "B2GP-PLYP-D3(BJ) against ωB97M-V": {"on_each_member's_sign": {"agree": 5, "disagree": 0}, "on_each_pair's_order": {"agree": 10, "disagree": 0}, "mean_difference": 0.102, "mean_absolute_difference_as_percent_of_the_mean_size": 0.9, "mean_absolute_difference_in_changes_between_members_as_percent_of_their_mean_size": 4.9}, "CCSD(T) against ωB97M-V": {"on_each_member's_sign": {"agree": 5, "disagree": 0}, "on_each_pair's_order": {"agree": 10, "disagree": 0}, "mean_difference": 0.126, "mean_absolute_difference_as_percent_of_the_mean_size": 1.1, "mean_absolute_difference_in_changes_between_members_as_percent_of_their_mean_size": 7.2}}}, {"quantity": "the threshold at 0 K of dissociative attachment, with the electron on what remains, in eV", "methods_and_checks": ["A threshold is the least energy that an electron has to bring for the parts at rest, with no barrier or resonance calculated, and a negative one means that the step gives out energy. Single points in PySCF, in a triple-zeta basis with diffuse functions (quadruple zeta for CCSD(T)), on ωB97X-D3(BJ) structures, with a shared spin–orbit shift and, unless the value is vertical, zero-point energy. A member may never have been made. Each ion has the lowest form that any start reached. Other isomers weren't searched for, and may lie lower. Thresholds of attachment aren't checked against measurements."], "members": [{"member": "e⁻ + GeH2Br → GeH2⁻ + Br (X = H)", "ωB97M-V": 1.32, "PBE0-D3(BJ)": 1.45, "r²SCAN-D4": 1.44, "B2GP-PLYP-D3(BJ)": 1.46, "CCSD(T)": 1.32}, {"member": "e⁻ + GeMe2Br → GeMe2⁻ + Br (X = Me)", "ωB97M-V": 1.98, "PBE0-D3(BJ)": 2.13, "r²SCAN-D4": 2.13, "B2GP-PLYP-D3(BJ)": 2.1, "CCSD(T)": 1.96}, {"member": "e⁻ + GeF2Br → GeF2⁻ + Br (X = F)", "ωB97M-V": 0.23, "PBE0-D3(BJ)": 0.4, "r²SCAN-D4": 0.49, "B2GP-PLYP-D3(BJ)": 0.36, "CCSD(T)": 0.3}, {"member": "e⁻ + GeCl2Br → GeCl2⁻ + Br (X = Cl)", "ωB97M-V": -0.16, "PBE0-D3(BJ)": 0.03, "r²SCAN-D4": 0.09, "B2GP-PLYP-D3(BJ)": -0.03, "CCSD(T)": -0.12}, {"member": "e⁻ + GeBrI2 → GeI2⁻ + Br (X = I)", "ωB97M-V": -0.33, "PBE0-D3(BJ)": -0.11, "r²SCAN-D4": -0.07, "B2GP-PLYP-D3(BJ)": -0.15, "CCSD(T)": -0.29}], "agreement": {"margin": 0.05, "all methods": {"on_each_member's_sign": {"agree": 4, "disagree": 1}, "on_each_pair's_order": {"agree": 10, "disagree": 0}}, "PBE0-D3(BJ) against ωB97M-V": {"on_each_member's_sign": {"agree": 4, "disagree": 0, "too_close_to_tell": 1}, "on_each_pair's_order": {"agree": 10, "disagree": 0}, "mean_difference": 0.172, "mean_absolute_difference_as_percent_of_the_mean_size": 21.4, "mean_absolute_difference_in_changes_between_members_as_percent_of_their_mean_size": 3.6}, "r²SCAN-D4 against ωB97M-V": {"on_each_member's_sign": {"agree": 4, "disagree": 1}, "on_each_pair's_order": {"agree": 10, "disagree": 0}, "mean_difference": 0.208, "mean_absolute_difference_as_percent_of_the_mean_size": 25.9, "mean_absolute_difference_in_changes_between_members_as_percent_of_their_mean_size": 6.4}, "B2GP-PLYP-D3(BJ) against ωB97M-V": {"on_each_member's_sign": {"agree": 4, "disagree": 0, "too_close_to_tell": 1}, "on_each_pair's_order": {"agree": 10, "disagree": 0}, "mean_difference": 0.14, "mean_absolute_difference_as_percent_of_the_mean_size": 17.4, "mean_absolute_difference_in_changes_between_members_as_percent_of_their_mean_size": 2.1}, "CCSD(T) against ωB97M-V": {"on_each_member's_sign": {"agree": 5, "disagree": 0}, "on_each_pair's_order": {"agree": 10, "disagree": 0}, "mean_difference": 0.026, "mean_absolute_difference_as_percent_of_the_mean_size": 4.2, "mean_absolute_difference_in_changes_between_members_as_percent_of_their_mean_size": 3.6}}}]}